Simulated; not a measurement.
{"formula": "KNd(SO4)2", "space_group": "P-1", "property": "Bader charges", "method": {"name": "r²SCAN, with Bader's analysis of the density", "program": "our DFT code", "known_error": "In our tests on ten compounds of lanthanides with 4f in the core, our DFT code's charge on the lanthanide was 0.03 to 0.08 e higher than VASP's, and no other element's differed by more."}, "notes": ["A Bader charge is not an oxidation state: in a salt it's usually smaller, and in an alloy it also counts how the atoms share the space.", "Our own script averages the atoms' charges, and gives any maximum of the density on a bond between two like atoms of a non-metal or metalloid to those atoms.", "The remaining notes are on the crystal's structure and ground state.", "Nd is calculated as trivalent, with its 4f electrons held in the core, so their moment and levels are left out. Its PAW file is pslibrary's, regenerated with an added f projector that was set by agreement with VASP.", "The gap in r²SCAN is usually too narrow, but the 4f levels that are left out, above all Pr's and Tb's, can really lie inside a wide gap, and make the real one narrower still."], "values": {"mean_charges_e": {"K": 0.9, "Nd": 2.39, "S": 4.09, "O": -1.43}, "mean_basin_volumes_Å3": {"K": 18.2, "Nd": 16.4, "S": 3.4, "O": 14.7}}, "structure": {"cell": {"a": 5.427, "b": 6.955, "c": 8.447, "alpha": 86.06, "beta": 88.56, "gamma": 88.26}, "sites": [["K", "2i", 0.2487, 0.1512, 0.3131], ["Nd", "2i", 0.185, 0.3187, 0.7961], ["S", "2i", 0.2581, 0.6731, 0.4309], ["S", "2i", 0.2788, 0.8014, 0.954], ["O", "2i", 0.037, 0.8061, 0.4248], ["O", "2i", 0.123, 0.6395, 0.9136], ["O", "2i", 0.164, 0.8783, 0.0978], ["O", "2i", 0.2225, 0.5359, 0.3069], ["O", "2i", 0.2758, 0.5773, 0.5904], ["O", "2i", 0.288, 0.9507, 0.8222], ["O", "2i", 0.4673, 0.2737, 0.0136], ["O", "2i", 0.4828, 0.7848, 0.3927]], "relaxed_in": "r²SCAN", "starting_structure": "a calculated one from the Materials Project"}, "ground_state": {"method": "r²SCAN", "program": "our DFT code", "energy_above_hull_meV_per_atom": 5, "magnetic_order_without_4f_moments": "none"}, "notes_on_the_results": {"notes": ["The remaining notes are on the crystal's structure and ground state.", "The crystal lies 5 meV per atom above another structure of this formula, a measured one (COD 1540153) in space group P2_1/c."]}, "run_times": {"this_property": ["Our DFT code, r²SCAN single point with Bader charges (24 atoms, 120 k-points): 26 s on 16 vCPUs (AMD EPYC)."]}}